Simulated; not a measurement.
{"formula": "Mn2TiV3(PO4)6", "space_group": "R3", "property": "surface energy and work function", "of": {"face": "(0 1 -1 2)", "terminations": ["half a plane of Mn, with 2 O at 0.19 Å and 4 O at 1.12 Å beneath it as cut", "half a plane of Mn, with 2 O at 0.16 Å beneath it as cut"]}, "method": {"name": "r²SCAN on a slab", "program": "dft", "known_error": "In our r²SCAN tests on four faces of Fe and Ni, work functions were 0.25 to 1.0 eV too low, and Fe's mean surface energy matched measurement; other magnets' are untested."}, "notes": ["The slab was started in the crystal's magnetic order, and no other was tried at the face.", "The surface stress is rough: in our test on one face of a metal, it went from 0.8 to 1.9 N/m with the mesh and the thickness.", "The moments are sizes, for each element's outermost atoms, however deep those lie. Each is within a sphere whose radius is about 0.4 of its atom's shortest bond, so a change in that bond at the face changes the value by that alone.", "The cut leaves half of one plane on each side, and a face that ends in a whole plane can have very different values.", "The cut breaks 8.2 Mn–O (2.19 to 2.24 Å), 4.1 V–O (2.00 to 2.03 Å) and 1.4 Ti–O (2.02 Å) bonds per nm², for the two new faces together.", "The slab's two sides differ, so its energy and stress are their means, and any pair of numbers is in the order of the terminations.", "The slab's atoms weren't shaken in DFT, so any distortion that orders the orbitals at the face may have been missed. In our tests with a U on six faces whose ions have a choice of orbitals, shaking lowered two surface energies, by 12 and 23%.", "The slab is bare and stoichiometric. A learned potential (PET-OMat) chose its cut and starting positions, from which r²SCAN relaxed it, with its middle held. A reconstruction may have been missed, and no other thickness was tried.", "The remaining notes are on the crystal's structure and ground state.", "Without a U, r²SCAN can turn an insulating oxide or halide with moments into a metal.", "r²SCAN can give a metal moments that are too large, or that the real one lacks, and can choose the wrong order."], "caution": "Some of these results are doubtful; see the notes after them.", "structure": {"cell": {"a": 8.553, "c": 20.789}, "sites": [["Mn", "3a", 0, 0, -0.0008], ["Mn", "3a", 0, 0, 0.4982], ["Ti", "3a", 0, 0, 0.6443], ["V", "3a", 0, 0, 0.1418], ["V", "3a", 0, 0, 0.3562], ["V", "3a", 0, 0, 0.8584], ["P", "9b", 0.0013, 0.7104, 0.2493], ["P", "9b", 0.0414, 0.3748, 0.4175], ["O", "9b", -0.0034, 0.1862, 0.6903], ["O", "9b", 0.0029, 0.8087, 0.1882], ["O", "9b", 0.022, 0.8342, 0.9219], ["O", "9b", 0.0179, 0.1842, 0.4208], ["O", "9b", 0.1394, 0.661, 0.9767], ["O", "9b", 0.14, 0.4726, 0.4778], ["O", "9b", 0.17, 0.4793, 0.7437], ["O", "9b", 0.1691, 0.686, 0.245]], "relaxed_in": "r²SCAN", "starting_structure": "a calculated one from the Materials Project", "slab": {"atoms": 144, "thickness_A": 12.1, "surface_cell": {"a": 8.52, "b": 17.09, "gamma": 89.9}}}, "values": {"mean_surface_energy_J_per_m2": 0.79, "work_function_eV": [6.21, 6.23], "mean_tensile_surface_stress_averaged_over_directions_N_per_m": 0.4, "outer_atoms_move_out_from_slab_middle_A": [{"Mn": -1.06}, {"Mn": -0.99}], "moment_within_spheres_of_topmost_atoms_μB": [{"Mn": 3.96, "V": 1.37}, {"Mn": 3.95, "V": {"least": 0.9, "greatest": 1.38}}], "their_moment_within_spheres_in_the_crystal_μB": [{"Mn": 4.28, "V": 1.26}, {"Mn": 4.29, "V": 1.27}]}, "ground_state": {"method": "r²SCAN", "program": "dft", "energy_above_hull_meV_per_atom": 3, "magnetic_order": "ferrimagnetic", "kind_of_order_is_decided_in_this_method": false}, "notes_on_the_results": {"notes": ["Relaxing moves Mn atoms by up to 1.3 Å, so the values are of a face that has rearranged, and may no longer end as it was cut.", "In r²SCAN+U (U = 1.7 eV on Mn, 1.4 eV on Ti and 1 eV on V) the crystal has a gap of 0.46 eV. Here it's relaxed and cut without the U, which our slabs keep only for closed shells, or for magnets with a clear gap. The slab's d or f electrons may still have settled in other orbitals than the crystal's, which isn't checked directly.", "The remaining notes are on the crystal's structure and ground state.", "The magnetic order is undecided, since the lowest states are too close to rank with confidence.", "A distortion to a lower symmetry strains the crystal by up to 0.3% and shifts atoms by up to 0.03 Å, which is averaged out in the structure that is given.", "The ground state's Fermi level lies about 0.8 eV above a gap of about 0.3 eV, with 5 electrons between them for every 36 atoms, and about 0.1 eV below a gap of about 0.3 eV, with 1 hole between them for every 36 atoms."]}, "run_times": {"this_property": ["The learned potential PET-OMat, first guess at the structure, which DFT may not use (72 atoms): 30 s on 4 vCPUs (AMD EPYC).", "The learned potential PET-OMat, screening and relaxations of candidate slabs, 5 runs: from 14 s (at most 96 atoms) to 24 min (at most 197 atoms, 7 faces) on 16 vCPUs (AMD EPYC), summing to 40 min.", "r²SCAN relaxation in a fixed cell, 2 runs (144 atoms, 15 k-points, spin-polarised, cell with vacuum): 14 min (7 steps) and 25 min (9 steps) on 32 vCPUs (Intel Xeon).", "r²SCAN relaxation in a fixed cell, 2 runs (72 atoms, 25 k-points, spin-polarised, cell with vacuum, 10 steps): 11 min each on 16 vCPUs (Intel Xeon).", "r²SCAN single point, 5 runs (spin-polarised): from 14 min (72 atoms, 245 k-points) to 25 min (144 atoms, 28 k-points, cell with vacuum) on 32 vCPUs (Intel Xeon), summing to 84 min.", "r²SCAN single point, 2 runs (72 atoms, 49 k-points, spin-polarised, cell with vacuum): 17 min each on 16 vCPUs (Intel Xeon).", "Together these used 91 vCPU-hours.", "These runs were for 4 cuts of its faces together."]}}